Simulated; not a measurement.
{"formula": "Ca6Ag2In", "space_group": "Immm", "property": "electric field gradients and quadrupole couplings", "method": {"name": "r²SCAN", "program": "dft", "known_error": "In our tests on 74 crystals, 83 quadrupole couplings of various elements lay typically 10% from the measured ones, and within 25% four times in five, though small ones can be far off."}, "notes": ["The gradients are for atoms at rest. Vzz is the tensor's principal value of largest size. A coupling is the size of eQVzz/h, for the isotope's tabulated quadrupole moment Q (Stone, IAEA, INDC(NDS)-0833, 2021). A site's number counts its element's sites in the structure's order.", "Spin–orbit coupling is left out, which can move the gradients at and beside In. In our tests it moved some heavy elements' by next to nothing, and Bi's in Bi₂Se₃ by over half."], "structure": {"cell": {"a": 9.88, "b": 10.311, "c": 11.129}, "sites": [["Ca", "8l", 0, 0.308, 0.2424], ["Ca", "8m", 0.2013, 0, 0.1679], ["Ca", "8n", 0.2841, 0.3179, 0], ["Ag", "4g", 0, 0.1557, 0], ["Ag", "4i", 0, 0, 0.3728], ["In", "2b", 0, 0.5, 0.5], ["In", "2d", 0.5, 0, 0.5]], "relaxed_in": "r²SCAN", "starting_structure": "a calculated one from the Alexandria database"}, "values": {"sites": {"Ca1": {"Vzz_1e21_V_per_m2": 1.98, "asymmetry": 0.45, "isotope": "43Ca", "quadrupole_coupling_size_MHz": 1.95, "highest_NQR_line_MHz": 0.409}, "Ca2": {"Vzz_1e21_V_per_m2": -1.45, "asymmetry": 0.52, "isotope": "43Ca", "quadrupole_coupling_size_MHz": 1.43, "highest_NQR_line_MHz": 0.298}, "Ca3": {"Vzz_1e21_V_per_m2": -1.0, "asymmetry": 0.5, "isotope": "43Ca", "quadrupole_coupling_size_MHz": 0.991, "highest_NQR_line_MHz": 0.207}, "Ag1": {"Vzz_1e21_V_per_m2": -5.61, "asymmetry": 0.53}, "Ag2": {"Vzz_1e21_V_per_m2": 5.21, "asymmetry": 0.18}, "In1": {"Vzz_1e21_V_per_m2": -7.76, "asymmetry": 0.59, "Vzz_axis": "along c", "isotope": "115In", "quadrupole_coupling_size_MHz": 145, "highest_NQR_line_MHz": 23.4}, "In2": {"Vzz_1e21_V_per_m2": 9.82, "asymmetry": 0.24, "Vzz_axis": "along b (towards a neighbouring Ag)", "isotope": "115In", "quadrupole_coupling_size_MHz": 183, "highest_NQR_line_MHz": 30.4}}}, "ground_state": {"method": "r²SCAN", "program": "dft", "energy_above_hull_meV_per_atom": 23, "magnetic_order": "none"}, "notes_on_the_results": {"notes": ["By Löwdin's projections, In1's p orbital along the axis of Vzz holds 1.13 electrons, and the two across it 1.02 each on average; In2's p orbital along the axis of Vzz holds 0.88 electrons, and the two across it 1.06 each on average. These counts move charge from anions to cations, so they compare only between sites with like neighbours, and to about 0.03 electron. In our tests an imbalance of under 0.2 electron followed the gradient poorly.", "At Ca1, Ca2, Ca3, Ag1 and Ag2, a coarser mesh of k-points may change the gradient by up to a quarter, or by 0.04 × 10²¹ V/m² where it is small."]}, "run_times": {"this_property": ["r²SCAN single point with electric field gradients, 2 runs (18 atoms): 19 s (192 k-points) and 38 s (7×7×7 k-mesh) on 16 vCPUs (Intel Xeon).", "r²SCAN single point (18 atoms, 192 k-points): 40 s on 16 vCPUs (Intel Xeon).", "Together these used 26 vCPU-minutes."]}}